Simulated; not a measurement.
{"material": "amorphous Hf₀.₇Ta₀.₃O₂.₁₅ on Si₃Ge", "family": "amorphous insulators on silicon, germanium and other cubic channels", "design": {"channel": "Si3Ge", "host": "Hf", "guest": "Ta", "share": 0.3, "nitrogen": 0}, "what": "one cell of amorphous Hf₀.₇Ta₀.₃O₂.₁₅", "formula": "Hf23Ta10O71", "method": "Quenched from the melt with the learned potential PET-MAD, which also gave the vibrations, and relaxed with its cell in r²SCAN (our DFT code). The gap with vibrations is from one snapshot, so its difference from the gap at rest is noisy. A gap is at Γ. It passes over one filled level for every 20 anions, and up to as many empty ones that are spread over fewer than ten atoms. The optical permittivity is from r²SCAN in VASP.", "check_against_measurements": {"summary": "This method failed its check, against internal photoemission from one group on 12 channels and photoemission from seven groups on silicon. Between channels, a change in the insulator's conduction edge over the channel's valence edge was 0.68 eV off (root mean square), where 0.5 was allowed and predicting no change gives 0.70. A change of insulator was 0.69 eV off for electrons, against 0.64, and 0.87 for holes, against 0.92. Without silica, both were about twice as far off as predicting no change. Against internal photoemission, the conduction edges of insulators other than silica lay 0.5 eV too low on silicon, on average, and 0.5 eV too high on germanium. Barriers for holes were 0.7 eV too high on average, and Al₂O₃'s and HfO₂'s on silicon 0.9 to 2.3 eV too high. Nine of the alloy channels weren't compared, SiGe among them. The channel's gap, which the barrier for electrons subtracts, is unchecked, as are the density, the permittivity and the bonds.", "properties": {}}, "caveats": ["By our own rule, a cell is partly crystallised if its cations' strongest Bragg peak is over half a perfect crystal's. Glassy ones have 0.15 to 0.4 of it, and some lie between.", "The hybrid's gaps of these glasses can miss those of real films by about 2 eV either way. Silica's is 9.9 eV against a measured 8.9 (Afanas'ev and Stesmans, 2000)."], "quench_ps": 14.1, "partly_crystallised": false, "density_g_cm3": 8.316, "optical_permittivity_zz": 4.098, "gap_ev": {"r2scan": 4.321, "hse06": 5.425, "dielectric_dependent_pbe0": 6.136, "dielectric_dependent_pbe0_with_vibrations": 5.64}, "cations": {"Hf": {"anions_around": 6.522, "median_bond_angstrom": 2.12}, "Ta": {"anions_around": 5.6, "median_bond_angstrom": 1.973}}, "largest_force_left_ev_angstrom": 0.044, "structure_from_learned_potential": {"lattice_angstrom": [[11.223, 0.0, 0.0], [0.0, 11.223, 0.0], [0.0, 0.0, 11.223]], "sites_fractional": [["O", 0.1834, 0.4145, 0.04], ["O", 0.4192, 0.2504, 0.1316], ["O", 0.5554, 0.087, 0.3117], ["O", 0.2912, 0.7594, 0.1332], ["O", 0.3264, 0.0129, 0.5784], ["O", 0.9717, 0.3018, 0.2452], ["O", 0.8483, 0.2468, 0.0477], ["O", 0.3078, 0.5643, 0.9503], ["Hf", 0.6018, 0.4778, 0.8004], ["O", 0.3477, 0.027, 0.2393], ["Hf", 0.2384, 0.5846, 0.1183], ["O", 0.1215, 0.1359, 0.5167], ["O", 0.9092, 0.1921, 0.8179], ["Ta", 0.8272, 0.3205, 0.8833], ["Ta", 0.2879, 0.4039, 0.8867], ["O", 0.4707, 0.572, 0.4905], ["Hf", 0.2232, 0.8915, 0.2385], ["O", 0.3049, 0.2636, 0.6423], ["O", 0.1907, 0.7549, 0.9296], ["O", 0.0749, 0.795, 0.2897], ["Hf", 0.1186, 0.2934, 0.6324], ["Hf", 0.0767, 0.1841, 0.3496], ["Hf", 0.3167, 0.8768, 0.9633], ["O", 0.521, 0.8621, 0.2979], ["O", 0.449, 0.1072, 0.7853], ["O", 0.4267, 0.3406, 0.401], ["Hf", 0.799, 0.3576, 0.2814], ["O", 0.6927, 0.9332, 0.1542], ["O", 0.495, 0.8533, 0.0124], ["O", 0.4905, 0.8325, 0.5388], ["Hf", 0.5043, 0.1961, 0.9299], ["O", 0.1555, 0.3704, 0.7955], ["O", 0.3053, 0.2329, 0.9348], ["O", 0.9169, 0.1033, 0.4058], ["O", 0.471, 0.3732, 0.8846], ["O", 0.232, 0.988, 0.838], ["Hf", 0.5178, 0.0, 0.1574], ["O", 0.918, 0.0124, 0.1691], ["O", 0.2846, 0.8534, 0.4025], ["Hf", 0.5599, 0.7794, 0.8629], ["O", 0.0047, 0.9071, 0.5044], ["O", 0.1853, 0.2286, 0.203], ["O", 0.1978, 0.9787, 0.0715], ["Ta", 0.6805, 0.803, 0.2797], ["Hf", 0.9693, 0.6295, 0.2652], ["Hf", 0.8523, 0.3976, 0.566], ["Hf", 0.9399, 0.9294, 0.3241], ["O", 0.0622, 0.6278, 0.8078], ["O", 0.7585, 0.9385, 0.3787], ["O", 0.6728, 0.2048, 0.8438], ["Ta", 0.5659, 0.6906, 0.5438], ["O", 0.1142, 0.1324, 0.7301], ["Hf", 0.0331, 0.3176, 0.0762], ["Ta", 0.4649, 0.3683, 0.2424], ["O", 0.6583, 0.9081, 0.798], ["O", 0.6502, 0.6791, 0.172], ["O", 0.2029, 0.7595, 0.644], ["O", 0.6974, 0.4204, 0.9549], ["O", 0.5488, 0.405, 0.6493], ["O", 0.6853, 0.7046, 0.4284], ["O", 0.0255, 0.4584, 0.6011], ["O", 0.615, 0.1201, 0.0554], ["Ta", 0.0101, 0.7099, 0.9414], ["Hf", 0.7284, 0.5731, 0.0544], ["O", 0.3784, 0.5006, 0.1979], ["O", 0.0016, 0.8731, 0.9369], ["O", 0.7563, 0.183, 0.2506], ["O", 0.8452, 0.669, 0.9673], ["O", 0.9416, 0.2547, 0.5958], ["Hf", 0.7565, 0.0506, 0.7771], ["Ta", 0.1094, 0.5003, 0.4515], ["O", 0.6012, 0.6498, 0.7066], ["O", 0.8363, 0.0333, 0.9475], ["O", 0.7824, 0.0845, 0.601], ["O", 0.5973, 0.6175, 0.9286], ["O", 0.4029, 0.0525, 0.0153], ["O", 0.3892, 0.7804, 0.8155], ["Ta", 0.7859, 0.0849, 0.1016], ["O", 0.5637, 0.0673, 0.527], ["O", 0.0559, 0.6417, 0.0957], ["Hf", 0.3985, 0.4183, 0.567], ["O", 0.9284, 0.9765, 0.7392], ["Ta", 0.2994, 0.0952, 0.7132], ["O", 0.8566, 0.7685, 0.2611], ["O", 0.1071, 0.0166, 0.3018], ["O", 0.1417, 0.3341, 0.4408], ["O", 0.3368, 0.5048, 0.7386], ["O", 0.0936, 0.1675, 0.0014], ["Hf", 0.1403, 0.7967, 0.4906], ["Hf", 0.7049, 0.1095, 0.4266], ["Ta", 0.2608, 0.1412, 0.0814], ["Hf", 0.244, 0.6627, 0.7812], ["O", 0.0311, 0.6559, 0.4517], ["Hf", 0.4463, 0.9795, 0.4356], ["O", 0.6271, 0.4064, 0.2215], ["O", 0.1321, 0.5332, 0.278], ["O", 0.8518, 0.5116, 0.1771], ["O", 0.2511, 0.5308, 0.5208], ["O", 0.7461, 0.3056, 0.4499], ["Hf", 0.9664, 0.0665, 0.587], ["O", 0.952, 0.4123, 0.9427], ["Hf", 0.0287, 0.0396, 0.876], ["O", 0.9009, 0.4752, 0.4003], ["O", 0.7772, 0.4211, 0.7352]]}, "structure_after_r2scan": {"lattice_angstrom": [[11.206, -0.199, 0.129], [-0.199, 11.278, -0.038], [0.129, -0.038, 11.145]], "sites_fractional": [["O", 0.1856, 0.4155, 0.0421], ["O", 0.4264, 0.2532, 0.1254], ["O", 0.5525, 0.0787, 0.316], ["O", 0.2879, 0.7629, 0.1301], ["O", 0.3214, 0.013, 0.5789], ["O", 0.9724, 0.3028, 0.2432], ["O", 0.8462, 0.2471, 0.0481], ["O", 0.3087, 0.5682, 0.9484], ["Hf", 0.6061, 0.4787, 0.7999], ["O", 0.3434, 0.0322, 0.2254], ["Hf", 0.24, 0.5866, 0.1202], ["O", 0.1228, 0.141, 0.5133], ["O", 0.9052, 0.195, 0.8123], ["Ta", 0.8272, 0.3203, 0.8838], ["Ta", 0.2928, 0.4058, 0.8883], ["O", 0.474, 0.5723, 0.4879], ["Hf", 0.2192, 0.8936, 0.236], ["O", 0.3046, 0.2668, 0.6369], ["O", 0.1897, 0.7537, 0.9242], ["O", 0.0712, 0.7973, 0.2927], ["Hf", 0.1193, 0.2964, 0.6321], ["Hf", 0.0757, 0.1869, 0.3474], ["Hf", 0.3153, 0.8771, 0.9576], ["O", 0.5167, 0.8574, 0.2984], ["O", 0.4457, 0.1177, 0.7822], ["O", 0.4281, 0.3428, 0.3957], ["Hf", 0.8013, 0.3573, 0.2809], ["O", 0.6911, 0.9308, 0.1518], ["O", 0.4906, 0.8531, 0.0144], ["O", 0.4865, 0.8285, 0.5457], ["Hf", 0.5056, 0.1978, 0.9325], ["O", 0.1614, 0.3724, 0.7961], ["O", 0.3031, 0.2329, 0.9364], ["O", 0.9162, 0.1037, 0.4063], ["O", 0.4725, 0.3732, 0.8837], ["O", 0.2288, 0.9889, 0.8346], ["Hf", 0.5148, 0.9964, 0.1549], ["O", 0.9161, 0.015, 0.1715], ["O", 0.2814, 0.8603, 0.4003], ["Hf", 0.5592, 0.7739, 0.8679], ["O", 0.0002, 0.9099, 0.5059], ["O", 0.1896, 0.23, 0.2009], ["O", 0.1918, 0.9749, 0.0661], ["Ta", 0.6767, 0.8037, 0.2783], ["Hf", 0.9687, 0.6304, 0.2697], ["Hf", 0.854, 0.3962, 0.5669], ["Hf", 0.9377, 0.9294, 0.3251], ["O", 0.0631, 0.6186, 0.8077], ["O", 0.7557, 0.9395, 0.3776], ["O", 0.673, 0.2022, 0.845], ["Ta", 0.5662, 0.6921, 0.5481], ["O", 0.1124, 0.1355, 0.73], ["Hf", 0.0336, 0.3153, 0.0716], ["Ta", 0.4667, 0.3737, 0.2366], ["O", 0.658, 0.9051, 0.8038], ["O", 0.6448, 0.6762, 0.1749], ["O", 0.203, 0.7589, 0.6439], ["O", 0.6943, 0.4161, 0.9552], ["O", 0.5566, 0.408, 0.6442], ["O", 0.6847, 0.7107, 0.4305], ["O", 0.0263, 0.4594, 0.604], ["O", 0.6159, 0.1165, 0.0562], ["Ta", 0.0094, 0.7023, 0.9413], ["Hf", 0.7223, 0.564, 0.0627], ["O", 0.3815, 0.5027, 0.1921], ["O", 0.9979, 0.8645, 0.9311], ["O", 0.7548, 0.1822, 0.2519], ["O", 0.8453, 0.6569, 0.972], ["O", 0.9425, 0.2562, 0.5918], ["Hf", 0.7561, 0.0502, 0.7795], ["Ta", 0.1145, 0.5052, 0.4558], ["O", 0.6056, 0.6508, 0.7089], ["O", 0.8401, 0.0336, 0.9484], ["O", 0.7819, 0.0815, 0.6025], ["O", 0.5997, 0.6145, 0.933], ["O", 0.4035, 0.052, 0.0088], ["O", 0.3918, 0.7787, 0.8135], ["Ta", 0.7858, 0.0835, 0.1039], ["O", 0.5641, 0.0642, 0.5353], ["O", 0.0572, 0.641, 0.0968], ["Hf", 0.4049, 0.4184, 0.5668], ["O", 0.9257, 0.9773, 0.7398], ["Ta", 0.2969, 0.1002, 0.7126], ["O", 0.8545, 0.7661, 0.2636], ["O", 0.1063, 0.0193, 0.2997], ["O", 0.1363, 0.3401, 0.436], ["O", 0.3488, 0.506, 0.7394], ["O", 0.0896, 0.1634, 0.0023], ["Hf", 0.1375, 0.8049, 0.4954], ["Hf", 0.7049, 0.1084, 0.4296], ["Ta", 0.2595, 0.1369, 0.0804], ["Hf", 0.2441, 0.6584, 0.7775], ["O", 0.0367, 0.6578, 0.4579], ["Hf", 0.4486, 0.973, 0.4434], ["O", 0.6317, 0.412, 0.2153], ["O", 0.1359, 0.5421, 0.2808], ["O", 0.8524, 0.5118, 0.1791], ["O", 0.2552, 0.5263, 0.53], ["O", 0.7472, 0.3027, 0.4505], ["Hf", 0.9655, 0.0691, 0.5876], ["O", 0.956, 0.4108, 0.9415], ["Hf", 0.0278, 0.0331, 0.877], ["O", 0.9023, 0.4779, 0.401], ["O", 0.7802, 0.4206, 0.7369]]}, "run_times": ["r²SCAN and HSE06 on the channel's crystal in our DFT code (8 atoms): 120 s on 16 vCPUs (Intel Xeon).", "melt, quench and vibrations of the glass with PET-MAD, 6 runs (104 atoms): 1,465 to 3,469 s each on 4 vCPUs (AMD EPYC, Intel Xeon).", "r²SCAN relaxation of the glass in our DFT code, 6 runs (104 atoms): 164 to 480 s each on 16 vCPUs (AMD EPYC).", "levels of the glass in our DFT code, once with HSE06 and twice with dielectric-dependent PBE0, 6 runs (104 atoms): 425 to 805 s each on 16 vCPUs (AMD EPYC, Intel Xeon).", "melt and quench of the insulator on the channel with PET-MAD, 10 runs (211 atoms): 519 to 1,513 s each on 16 vCPUs (AMD EPYC, Intel Xeon).", "r²SCAN relaxation of the stack in our DFT code, 10 runs (211 atoms): 161 to 414 s each on 16 vCPUs (AMD EPYC, Intel Xeon)."]}